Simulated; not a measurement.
{"formula": "VO(SeO3)", "space_group": "P2_1/c", "property": "band gap", "method": {"name": "HSE06, without phonons or spin–orbit coupling", "program": "dft", "known_error": "In our tests on seven magnetic oxides of Ti or V, HSE06's gap was 0.9 to 2.2 eV wider than the measured one."}, "notes": ["The least direct gap is taken within one spin.", "HSE06's band edges were sought on its k-mesh, at points where the ground state's bands lie at or near their edges, and where its own levels pointed to a narrower gap. So a place that symmetry doesn't fix is usually taken from those bands, and is only rough.", "Excitations within a partly filled d shell can absorb light far below this gap.", "Coordinates of k are in the reciprocal axes of the conventional cell.", "The remaining notes are on the crystal's structure and ground state.", "r²SCAN+U can choose the wrong magnetic order, or give one to a crystal that really has none.", "A U can give moments to a compound with one d electron that really has none, as it does the metal SrVO₃, and VO₂, whose ions really pair."], "caution": "The crystal's structure or ground state is in some doubt; see the notes after the results.", "structure": {"cell": {"a": 3.958, "b": 9.815, "c": 8.063, "beta": 98.71}, "sites": [["V", "4e", 0.0284, 0.0039, 0.3051], ["Se", "4e", 0.1896, 0.7095, 0.5309], ["O", "4e", 0.0169, 0.1293, 0.5035], ["O", "4e", 0.1113, 0.1154, 0.8944], ["O", "4e", 0.1253, 0.6646, 0.3258], ["O", "4e", 0.4355, 0.5063, 0.805]], "relaxed_in": "r²SCAN+U (U = 1 eV on V)", "starting_structure": "a calculated one from the Materials Project"}, "values": {"band_gap_eV": 3.2, "gap_type": "indirect", "valence_top_at": "near k = (0.26, 0, 0.4)", "conduction_bottom_at": "near k = (0.02, 0, −0.27)", "least_direct_gap_eV": 3.29, "least_direct_gap_at": "near k = (0, 0, 0.32)", "sizes_of_the_largest_moments_within_atomic_spheres_μB": {"V": 0.72, "O": 0.11}}, "ground_state": {"method": "r²SCAN+U", "program": "dft", "energy_above_hull_meV_per_atom": 8, "band_gap_eV": 1.71, "magnetic_order": "ferromagnetic", "kind_of_order_is_decided_in_this_method": false}, "notes_on_the_results": {"notes": ["Both edges belong to the majority spin.", "The remaining notes are on the crystal's structure and ground state.", "The magnetic order is undecided, since the lowest states are too close to rank with confidence.", "The gap depends on the order: in r²SCAN+U and on the same k-points, another state, with opposed spins and no net moment, has a gap that is 0.18 eV wider."]}, "run_times": {"this_property": ["HSE06 single point with band energies (24 atoms, 45 k-points, bands at 3 k-points, spin-polarised): 2.0 min on 16 vCPUs (AMD EPYC)."]}}